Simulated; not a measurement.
{"formula": "CaInTe2", "space_group": "P4/mmm", "property": "relaxed structure and formation energy", "method": {"name": "r²SCAN+rVV10", "program": "dft"}, "notes": ["A learned potential took the relaxation's first steps, and DFT finished it. No distortion of lower symmetry was looked for, except any that an order of spins or orbitals brings, so the crystal may be unstable against one.", "The values with spin–orbit coupling rest on a further run, with no atom moved. All the others leave it out.", "The hull is built from a list of measured and predicted phases of these elements, in the same method. Most of those were relaxed by a learned potential and then loosely by DFT, which in a few left the potential's cell as it was.", "The states at the Fermi level are averaged over about 0.1 eV.", "A label such as Te1 counts that element's sites, in the structure's order.", "The formation energy is relative to fcc Ca, fcc In and trigonal Te.", "Our list of phases has no other structure of this formula, so none was compared."], "structure": {"cell": {"a": 4.416, "c": 6.378}, "sites": [["Ca", "1a", 0, 0, 0], ["In", "1d", 0.5, 0.5, 0.5], ["Te", "1b", 0, 0, 0.5], ["Te", "1c", 0.5, 0.5, 0]], "relaxed_in": "r²SCAN+rVV10", "before_relaxation": {"source": "a calculated one from the Alexandria database", "space_group": "P4mm", "cell": {"a": 4.454, "c": 6.505}, "sites": [["Ca", "1a", 0, 0, 0], ["In", "1b", 0.5, 0.5, 0.4809], ["Te", "1a", 0, 0, 0.5008], ["Te", "1b", 0.5, 0.5, 0.9986]]}}, "values": {"formation_energy_eV_per_atom": -1.125, "energy_above_hull_meV_per_atom": 58, "cohesive_energy_eV_per_atom": 3.59, "band_gap_eV": 0.0, "states_at_fermi_level_per_eV_per_atom": 0.28, "unenhanced_sommerfeld_coefficient_mJ_per_K2_per_mol_of_atoms": 0.66, "density_g_per_cm3": 5.47, "volume_Å3_per_atom": 31.1, "magnetic_order": "none", "formation_energy_with_spin_orbit_eV_per_atom": -1.117, "band_gap_with_spin_orbit_eV": 0.0, "states_at_fermi_level_with_spin_orbit_per_eV_per_atom": 0.29, "dimensions_of_bonding": 3, "is_polar": false, "nearest_neighbours_Å": {"Ca–Te": 3.12, "In–Te": 3.12}, "neighbours": {"Ca": "6 Te (4 at 3.12 and 2 at 3.19 Å) [CaTe₆ octahedron]", "In": "6 Te (4 at 3.12 and 2 at 3.19 Å) [InTe₆ octahedron]", "Te1": "4 In at 3.12 Å and 2 Ca at 3.19 Å", "Te2": "4 Ca at 3.12 Å and 2 In at 3.19 Å"}, "lowest_mixture_of_other_formulas": [{"formula": "CaTe", "space_group": "Fm-3m", "share_of_atoms": 0.5, "formation_energy_eV_per_atom": -1.927, "structure_is_from": "the Materials Project"}, {"formula": "InTe", "space_group": "R3m", "share_of_atoms": 0.5, "formation_energy_eV_per_atom": -0.439, "structure_is_by_analogy": true}], "energy_above_that_mixture_meV_per_atom": 58}, "notes_on_the_results": {"notes": ["The crystal's relaxation began in space group P4mm with 4 atoms in the primitive cell, and ended within 0.03 Å of the higher symmetry of space group P4/mmm.", "Through its 6 Te, Ca shares edges with 4 Ca and 8 In, and corners with 6 Ca (Ca–Te–Ca 180°). Through its 6 Te, In shares edges with 8 Ca and 4 In, and corners with 6 In (In–Te–In 180°).", "No moments survive from a start with parallel spins."], "on_the_method": {"known_error": "On compounds with a large volume per atom in our tests, it missed measured formation enthalpies by 0.06 eV per atom and volumes by 1.7% on average. Its competing phases and elements may have used any of our builds. Put on one zero, their energies agreed within 0.13 meV per atom in nine of ten, but about one magnetic run in fifty ended in another state."}}, "run_times": {"relaxation_and_ground_state": ["The learned potential PET-MAD, first guess at the structure, which DFT may not use (4 atoms): 13 s on 4 vCPUs (AMD EPYC).", "r²SCAN+rVV10 single point, 3 runs (4 atoms): from 6 s (256 k-points, light settings) to 9 s (256 k-points, spin-polarised, light settings) on 4 vCPUs (AMD EPYC), summing to 23 s.", "r²SCAN+rVV10 relaxation (4 atoms, 294 k-points, 6 steps): 14 s on 4 vCPUs (AMD EPYC).", "r²SCAN+rVV10 relaxation (4 atoms, 1,694 k-points, 6 steps): 13 s on 16 vCPUs (AMD EPYC).", "r²SCAN+rVV10 single point with band energies (4 atoms, 384 k-points, bands at 186 k-points): 12 s on 4 vCPUs (AMD EPYC).", "r²SCAN+rVV10 single point with density of states (4 atoms, 1,521 k-points): 18 s on 4 vCPUs (AMD EPYC).", "r²SCAN+rVV10+SOC single point with density of states (4 atoms, 1,521 k-points): 17 s on 16 vCPUs (AMD EPYC).", "Together these used 13 vCPU-minutes."]}}